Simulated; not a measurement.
{"formula": "PbTaF7", "space_group": "P2_1/m", "property": "infrared spectrum", "method": {"name": "r²SCAN, from the harmonic vibrations at Γ and the Born charges", "program": "dft", "known_error": "In our tests of r²SCAN on 200 measured infrared and Raman lines of 41 crystals, half of the frequencies were within 1.6% and nine in ten within 7%, soft ones worst, but no intensity was compared with a measurement."}, "notes": ["By symmetry, the optical modes are 16Ag + 11Bg, seen in Raman spectra alone; and 10Au + 14Bu, seen in infrared spectra alone.", "Only a few kinds of bond are examined in naming a mode's motion, so it may also stretch others.", "The lines are at their harmonic, transverse frequencies. Stability away from Γ wasn't calculated. Intensities are areas, averaged over directions and for a mole of the formula as it's written. A relative one has the largest as 100, and is null where symmetry forbids the line. Brackets give the direction of the field that is absorbed. Only the main shares of the kinetic energy are given.", "The values leave out spin–orbit coupling.", "The remaining notes are on the crystal's structure and ground state.", "The gap of a halide in r²SCAN is typically 25 to 35% too narrow, by our tests.", "With spin–orbit coupling a gap in r²SCAN is usually too narrow, so it needn't be nearer the real one than the gap without."], "caution": "Some of these results are doubtful; see the notes after them.", "structure": {"cell": {"a": 4.9, "b": 7.32, "c": 6.79, "beta": 93.92}, "sites": [["Pb", "2e", 0.0147, 0.25, 0.3187], ["Ta", "2e", 0.4639, 0.25, 0.7841], ["F", "2e", 0.1614, 0.25, 0.9488], ["F", "2e", 0.5937, 0.25, 0.5118], ["F", "2e", 0.6381, 0.25, 0.0543], ["F", "4f", 0.1969, 0.0774, 0.6403], ["F", "4f", 0.3264, 0.5303, 0.2097]], "relaxed_in": "r²SCAN", "starting_structure": "a calculated one from the Materials Project"}, "values": {"infrared_active_lines": 24, "strongest_line_cm-1": 563, "its_intensity_km_per_mol": 491, "total_intensity_km_per_mol": 3210, "highest_polar_longitudinal_frequency_cm-1": 661, "lines": [{"frequency_cm-1": 30, "symmetry": "Bg", "relative_intensity": null, "raman_active": true, "kinetic_energy": "F 87%", "motion": "turns TaF₇ groups"}, {"frequency_cm-1": 47, "symmetry": "Ag", "relative_intensity": null, "raman_active": true, "kinetic_energy": "Pb 87%"}, {"frequency_cm-1": 52, "symmetry": "Ag", "relative_intensity": null, "raman_active": true, "kinetic_energy": "Pb 62%, Ta 26%"}, {"frequency_cm-1": 54, "symmetry": "Bg", "relative_intensity": null, "raman_active": true, "kinetic_energy": "Pb 85%"}, {"frequency_cm-1": 56, "symmetry": "Au (∥ b)", "relative_intensity": 27, "raman_active": false, "kinetic_energy": "Pb 59%, F 23%, Ta 17%"}, {"frequency_cm-1": 67, "symmetry": "Bu (⊥ b)", "relative_intensity": 25, "raman_active": false, "kinetic_energy": "Pb 56%, F 28%, Ta 16%"}, {"frequency_cm-1": 74, "symmetry": "Ag", "relative_intensity": null, "raman_active": true, "kinetic_energy": "F 46%, Ta 45%", "motion": "shifts TaF₇ groups"}, {"frequency_cm-1": 77, "symmetry": "Au (∥ b)", "relative_intensity": 0, "raman_active": false, "kinetic_energy": "F 100%", "motion": "turns TaF₇ groups"}, {"frequency_cm-1": 77, "symmetry": "Ag", "relative_intensity": null, "raman_active": true, "kinetic_energy": "F 47%, Pb 29%, Ta 24%"}, {"frequency_cm-1": 80, "symmetry": "Bu (⊥ b)", "relative_intensity": 25, "raman_active": false, "kinetic_energy": "Pb 45%, F 44%"}, {"frequency_cm-1": 93, "symmetry": "Bg", "relative_intensity": null, "raman_active": true, "kinetic_energy": "F 54%, Ta 37%", "motion": "shifts TaF₇ groups"}, {"frequency_cm-1": 103, "symmetry": "Au (∥ b)", "relative_intensity": 1, "raman_active": false, "kinetic_energy": "F 98%", "motion": "bends TaF₇ groups"}, {"frequency_cm-1": 106, "symmetry": "Ag", "relative_intensity": null, "raman_active": true, "kinetic_energy": "F 90%", "motion": "turns TaF₇ groups"}, {"frequency_cm-1": 109, "symmetry": "Bu (⊥ b)", "relative_intensity": 25, "raman_active": false, "kinetic_energy": "F 81%, Pb 16%", "motion": "turns TaF₇ groups"}, {"frequency_cm-1": 115, "symmetry": "Bg", "relative_intensity": null, "raman_active": true, "kinetic_energy": "F 89%"}, {"frequency_cm-1": 119, "symmetry": "Bg", "relative_intensity": null, "raman_active": true, "kinetic_energy": "F 99%", "motion": "turns TaF₇ groups"}, {"frequency_cm-1": 125, "symmetry": "Ag", "relative_intensity": null, "raman_active": true, "kinetic_energy": "F 91%", "motion": "bends TaF₇ groups"}, {"frequency_cm-1": 130, "symmetry": "Au (∥ b)", "relative_intensity": 0, "raman_active": false, "kinetic_energy": "F 99%", "motion": "turns TaF₇ groups"}, {"frequency_cm-1": 156, "symmetry": "Bu (⊥ b)", "relative_intensity": 0, "raman_active": false, "kinetic_energy": "F 95%", "motion": "bends TaF₇ groups"}, {"frequency_cm-1": 244, "symmetry": "Bg", "relative_intensity": null, "raman_active": true, "kinetic_energy": "F 100%", "motion": "bends TaF₇ groups"}, {"frequency_cm-1": 253, "symmetry": "Au (∥ b)", "relative_intensity": 37, "raman_active": false, "kinetic_energy": "F 69%, Ta 31%", "motion": "bends TaF₇ groups"}, {"frequency_cm-1": 257, "symmetry": "Bu (⊥ b)", "relative_intensity": 37, "raman_active": false, "kinetic_energy": "F 70%, Ta 30%", "motion": "bends TaF₇ groups"}, {"frequency_cm-1": 259, "symmetry": "Ag", "relative_intensity": null, "raman_active": true, "kinetic_energy": "F 76%, Ta 24%", "motion": "bends TaF₇ groups"}, {"frequency_cm-1": 270, "symmetry": "Bg", "relative_intensity": null, "raman_active": true, "kinetic_energy": "F 96%", "motion": "bends TaF₇ groups"}, {"frequency_cm-1": 273, "symmetry": "Au (∥ b)", "relative_intensity": 3, "raman_active": false, "kinetic_energy": "F 98%", "motion": "bends TaF₇ groups"}, {"frequency_cm-1": 276, "symmetry": "Bu (⊥ b)", "relative_intensity": 48, "raman_active": false, "kinetic_energy": "F 61%, Ta 38%", "motion": "bends TaF₇ groups"}, {"frequency_cm-1": 282, "symmetry": "Au (∥ b)", "relative_intensity": 0, "raman_active": false, "kinetic_energy": "F 100%", "motion": "bends TaF₇ groups"}, {"frequency_cm-1": 284, "symmetry": "Ag", "relative_intensity": null, "raman_active": true, "kinetic_energy": "F 91%", "motion": "bends TaF₇ groups"}, {"frequency_cm-1": 299, "symmetry": "Ag", "relative_intensity": null, "raman_active": true, "kinetic_energy": "F 92%", "motion": "bends TaF₇ groups"}, {"frequency_cm-1": 306, "symmetry": "Bg", "relative_intensity": null, "raman_active": true, "kinetic_energy": "F 84%", "motion": "bends TaF₇ groups"}, {"frequency_cm-1": 307, "symmetry": "Bu (⊥ b)", "relative_intensity": 2, "raman_active": false, "kinetic_energy": "F 96%", "motion": "bends TaF₇ groups"}, {"frequency_cm-1": 313, "symmetry": "Ag", "relative_intensity": null, "raman_active": true, "kinetic_energy": "F 78%, Ta 21%", "motion": "bends TaF₇ groups"}, {"frequency_cm-1": 330, "symmetry": "Bu (⊥ b)", "relative_intensity": 12, "raman_active": false, "kinetic_energy": "F 99%", "motion": "bends TaF₇ groups"}, {"frequency_cm-1": 337, "symmetry": "Au (∥ b)", "relative_intensity": 6, "raman_active": false, "kinetic_energy": "F 100%", "motion": "bends TaF₇ groups"}, {"frequency_cm-1": 369, "symmetry": "Bg", "relative_intensity": null, "raman_active": true, "kinetic_energy": "F 100%", "motion": "bends TaF₇ groups"}, {"frequency_cm-1": 372, "symmetry": "Bu (⊥ b)", "relative_intensity": 3, "raman_active": false, "kinetic_energy": "F 99%", "motion": "bends TaF₇ groups"}, {"frequency_cm-1": 375, "symmetry": "Ag", "relative_intensity": null, "raman_active": true, "kinetic_energy": "F 99%", "motion": "bends TaF₇ groups"}, {"frequency_cm-1": 413, "symmetry": "Au (∥ b)", "relative_intensity": 27, "raman_active": false, "kinetic_energy": "F 98%", "motion": "stretches Ta–F antisymmetrically"}, {"frequency_cm-1": 427, "symmetry": "Bg", "relative_intensity": null, "raman_active": true, "kinetic_energy": "F 97%", "motion": "stretches Ta–F antisymmetrically"}, {"frequency_cm-1": 434, "symmetry": "Ag", "relative_intensity": null, "raman_active": true, "kinetic_energy": "F 98%", "motion": "stretches Ta–F antisymmetrically"}, {"frequency_cm-1": 435, "symmetry": "Bu (⊥ b)", "relative_intensity": 17, "raman_active": false, "kinetic_energy": "F 99%", "motion": "stretches Ta–F antisymmetrically"}, {"frequency_cm-1": 449, "symmetry": "Ag", "relative_intensity": null, "raman_active": true, "kinetic_energy": "F 100%", "motion": "stretches Ta–F antisymmetrically"}, {"frequency_cm-1": 466, "symmetry": "Bu (⊥ b)", "relative_intensity": 91, "raman_active": false, "kinetic_energy": "F 92%", "motion": "stretches Ta–F antisymmetrically"}, {"frequency_cm-1": 473, "symmetry": "Bu (⊥ b)", "relative_intensity": 86, "raman_active": false, "kinetic_energy": "F 94%", "motion": "stretches Ta–F antisymmetrically"}, {"frequency_cm-1": 484, "symmetry": "Ag", "relative_intensity": null, "raman_active": true, "kinetic_energy": "F 87%", "motion": "stretches Ta–F antisymmetrically"}, {"frequency_cm-1": 552, "symmetry": "Ag", "relative_intensity": null, "raman_active": true, "kinetic_energy": "F 89%", "motion": "stretches Ta–F antisymmetrically"}, {"frequency_cm-1": 563, "symmetry": "Au (∥ b)", "relative_intensity": 100, "raman_active": false, "kinetic_energy": "F 88%", "motion": "stretches Ta–F antisymmetrically"}, {"frequency_cm-1": 571, "symmetry": "Bg", "relative_intensity": null, "raman_active": true, "kinetic_energy": "F 86%", "motion": "stretches Ta–F antisymmetrically"}, {"frequency_cm-1": 577, "symmetry": "Bu (⊥ b)", "relative_intensity": 73, "raman_active": false, "kinetic_energy": "F 91%", "motion": "stretches Ta–F antisymmetrically"}, {"frequency_cm-1": 649, "symmetry": "Bu (⊥ b)", "relative_intensity": 7, "raman_active": false, "kinetic_energy": "F 100%", "motion": "stretches Ta–F symmetrically"}, {"frequency_cm-1": 656, "symmetry": "Ag", "relative_intensity": null, "raman_active": true, "kinetic_energy": "F 100%", "motion": "stretches Ta–F symmetrically"}]}, "ground_state": {"method": "r²SCAN", "program": "dft", "energy_above_hull_meV_per_atom": 0, "magnetic_order": "none"}, "notes_on_the_results": {"notes": ["The second strongest line, at 466 cm⁻¹, is 91% as strong as the strongest, so a small error could make them change places.", "The Born charges, as means over directions and each element's atoms, are 3.47 for Pb, 5.56 for Ta and −1.29 for F. A line's dipole needn't follow from the mean Born charges, since their principal values run from −2.77 to −0.52 for F."]}, "run_times": {"this_property": ["r²SCAN DFPT Γ-point phonons, permittivity and Born charges with their ground state (18 atoms, 40 k-points, further k-points of its own for the field's response): 39 s on 16 vCPUs (AMD EPYC)."]}}